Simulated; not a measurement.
{"formula": "Sr2ZnBiP", "space_group": "P2_1/m", "property": "point defect", "of": {"defect": "P vacancy"}, "method": {"name": "HSE06 supercell at one k-point, with the atoms held where r²SCAN+rVV10 left them after a search in PBEsol, and corrected for its size", "program": "VASP 6.6.1, with our DFT code for the band gap and the permittivities, and pydefect 0.10.1 for the correction", "known_error": "Seven anion vacancies' levels were 0.5 eV from measured ones on average."}, "notes": ["Charges from +3 to +1 were calculated, in a supercell of 50 atoms whose images lie 11.2 Å apart. There, at one mean-value k-point, away from Γ, VASP relaxed five defect structures with PBEsol, and then, with r²SCAN+rVV10, the best at each charge that the defect held. A relaxation stops, often at its first step in the second functional, once it is predicted to gain under 4 meV more in the first or 8 meV in the second, and that gain is counted. One that runs out of steps may have up to 50 meV left. The size correction (after Kumagai and Oba) uses a static permittivity of 13 to 20 by axis.", "A shallow level's depth isn't the hybrid's own, since the model takes its mass and permittivity from the study in r²SCAN.", "The remaining notes are on the crystal's structure and ground state.", "Without spin–orbit coupling, the gap in r²SCAN+rVV10 of a compound of Pb, Bi or Po can be far wider than the real one, as it is in PbTe and Bi₂Te₃.", "With spin–orbit coupling a gap in r²SCAN+rVV10 is usually too narrow, so it needn't be nearer the real one than the gap without."], "caution": "Some of these results are doubtful; see the notes after them.", "values": {"host_band_gap_eV": 0.84, "stable_charges": [1, 0], "further_charges_may_be_stable": true, "transition_levels": [{"charges": "+1/0", "above_valence_band_eV": 0.84, "below_conduction_band_eV": 0.0, "kind": "shallow donor"}]}, "structure": {"cell": {"a": 7.585, "b": 4.484, "c": 9.378, "beta": 106.74}, "sites": [["Sr", "2e", 0.1946, 0.25, 0.3932], ["Sr", "2e", 0.2259, 0.25, 0.9733], ["Zn", "2e", 0.5191, 0.25, 0.74], ["Bi", "2e", 0.6938, 0.25, 0.3014], ["P", "2e", 0.8286, 0.25, 0.8235]], "relaxed_in": "r²SCAN+rVV10", "starting_structure": "a calculated one from the Alexandria database"}, "ground_state": {"method": "r²SCAN+rVV10", "program": "our DFT code", "energy_above_hull_meV_per_atom": 3, "magnetic_order": "none"}, "notes_on_the_results": {"notes": ["VASP then ran HSE06 on one of the defect's structures and on the perfect cell, with the atoms held. Those are the states that were stable in r²SCAN or might become so, and the hybrid hasn't tested any other charge. The valence-band top is the perfect cell's highest level, moved by r²SCAN's step from its k-point to the true top, and the gap of 0.8 eV is HSE06's by our DFT code. These values leave out spin–orbit coupling, which narrows the ground state's gap by 0.14 eV.", "As the Fermi level rises through the gap, the defect's charge goes from +1 to 0. (+1/0) is shallow: no supercell had that charge, and a hydrogen-like model with a calculated band mass of 0.18 free-electron masses binds it by under 0.01 eV. No negative state was found to be stable in the gap.", "Counting from the valence-band top, the study from r²SCAN+rVV10's energies, in the same gap, has (+1/0) shallow, under 0.01 eV from the conduction-band bottom by a hydrogen-like model.", "At a charge of +1, its nearest Zn (at first 2.25 Å away) moves about 0.6 Å inwards.", "No run was made at a charge of 0, so a deeper state there isn't ruled out. No run was made at a negative charge, since the search stops where PBEsol shows no level of the defect's own for more electrons, so such a state isn't ruled out."]}, "run_times": {"this_property": ["Our DFT code, r²SCAN single point, 2 runs (10 atoms): 10 s (36 k-points) and 22 s (120 k-points) on 4 vCPUs (AMD EPYC).", "Our DFT code, r²SCAN single point with band energies (10 atoms, 72 k-points, bands at 134 k-points): 13 s on 16 vCPUs (AMD EPYC).", "Our DFT code, r²SCAN single point with band energies, 2 runs (10 atoms, 72 k-points): 16 s (bands at 16 k-points) and 16 s (bands at 15 k-points) on 4 vCPUs (AMD EPYC).", "Our DFT code, HSE06 single point with band energies (10 atoms, 50 k-points, bands at 1 k-point): 1.7 min on 16 vCPUs (AMD EPYC).", "Our DFT code, r²SCAN single point with band energies (10 atoms, 72 k-points, bands at 4 k-points): 19 s on 4 vCPUs (Intel Xeon).", "Our DFT code, r²SCAN DFPT Γ-point phonons, permittivity and Born charges with their ground state (10 atoms, 120 k-points, further k-points of its own for the field's response): 1.9 min on 16 vCPUs (AMD EPYC).", "pydefect, finite-size charge corrections, 9 runs: 2 to 3 s each on 4 vCPUs, summing to 20 s.", "Its runs, timed or not, include those on the perfect crystal, and the semilocal search for the defect's structures."]}}